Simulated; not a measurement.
{"formula": "Sr2MnScSe5", "space_group": "Cmc2_1", "property": "electric field gradients and quadrupole couplings", "method": {"name": "r²SCAN+rVV10", "program": "dft", "known_error": "In our tests on 74 crystals, none a known magnet or with a U, 83 quadrupole couplings lay typically 10% from the measured ones, but small ones can be far off, and in four salts with nearly degenerate d orbitals Fe's Mössbauer splittings were mostly 1.6 to 3 times too large."}, "notes": ["The gradients are for atoms at rest. Vzz is the tensor's principal value of largest size. A coupling is the size of eQVzz/h, for the isotope's tabulated quadrupole moment Q (Stone, IAEA, INDC(NDS)-0833, 2021). A site's number counts its element's sites in the structure's order.", "The gradients are those of the magnetic state, whose order, uneven filling of the orbitals or slight distortion can give a site a gradient or an asymmetry that the structure's symmetry forbids. Where it makes a site's atoms differ, the largest is given. An NQR line leaves out the hyperfine field of that order, which would split it.", "The remaining notes are on the crystal's structure and ground state.", "Without a U, r²SCAN+rVV10 can turn an insulating sulfide or selenide with moments into a metal, as r²SCAN did GaV₄S₈ in our tests, though most such metals had no gap in HSE06 either.", "r²SCAN+rVV10 can give a metal moments that are too large, or that the real one lacks, and can choose the wrong order."], "caution": "Some of these results are doubtful; see the notes after them.", "values": {"sites": {"Sr1": {"Vzz_1e21_V_per_m2": 2.61, "asymmetry": 0.86, "isotope": "87Sr", "quadrupole_coupling_size_MHz": 19.2, "highest_NQR_line_MHz": 3.01}, "Sr2": {"Vzz_1e21_V_per_m2": -2.99, "asymmetry": 0.86, "isotope": "87Sr", "quadrupole_coupling_size_MHz": 22.0, "highest_NQR_line_MHz": 3.44}, "Mn": {"Vzz_1e21_V_per_m2": -1.26, "asymmetry": 0.94, "isotope": "55Mn", "quadrupole_coupling_size_MHz": 10.1, "highest_NQR_line_MHz": 2.69}, "Sc": {"Vzz_1e21_V_per_m2": 1.02, "asymmetry": 0.93, "Vzz_axis": "at 80° to its shortest bond (to Se)", "isotope": "45Sc", "quadrupole_coupling_size_MHz": 5.44, "highest_NQR_line_MHz": 1.06}, "Se1": {"Vzz_1e21_V_per_m2": -5.68, "asymmetry": 0.66}, "Se2": {"Vzz_1e21_V_per_m2": 4.28, "asymmetry": 0.92}, "Se3": {"Vzz_1e21_V_per_m2": 5.38, "asymmetry": 0.78}, "Se4": {"Vzz_1e21_V_per_m2": -3.32, "asymmetry": 0.65}, "Se5": {"Vzz_1e21_V_per_m2": 10.8, "asymmetry": 0.57}}}, "structure": {"cell": {"a": 4.048, "b": 17.907, "c": 12.622}, "sites": [["Sr", "4a", 0, 0.1274, 0], ["Sr", "4a", 0, 0.1208, 0.3633], ["Mn", "4a", 0, 0.4419, 0.1121], ["Sc", "4a", 0, 0.2054, 0.7021], ["Se", "4a", 0, 0.0461, 0.7177], ["Se", "4a", 0, 0.2954, 0.3432], ["Se", "4a", 0, 0.3106, 0.0509], ["Se", "4a", 0, 0.3507, 0.683], ["Se", "4a", 0, 0.5006, 0.943]], "relaxed_in": "r²SCAN+rVV10", "starting_structure": "a calculated one from the Alexandria database"}, "ground_state": {"method": "r²SCAN+rVV10", "program": "dft", "energy_above_hull_meV_per_atom": 58, "magnetic_order": "ferromagnetic"}, "notes_on_the_results": {"notes": ["At Sr1, Sr2, Mn, Se1, Se2, Se3, Se4 and Se5, a coarser mesh of k-points may change the gradient by up to a quarter, or by 0.04 × 10²¹ V/m² where it is small.", "Where the asymmetry is near 1, Vzz's sign and axis say little."]}, "run_times": {"this_property": ["r²SCAN+rVV10 single point with electric field gradients, 2 runs (18 atoms, spin-polarised): 2.1 min (192 k-points) and 3.5 min (432 k-points) on 16 vCPUs (AMD EPYC)."]}}